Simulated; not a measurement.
{"formula": "Ag2O(SO4)", "space_group": "C2/m", "property": "relaxed structure and formation energy", "method": {"name": "r²SCAN", "program": "dft", "known_error": "On oxides and halides in our tests, it missed measured formation enthalpies by 0.07 eV per atom and volumes by 1% on average. Its competing phases and elements may have used any of our builds. Put on one zero, their energies agreed within 0.13 meV per atom in nine of ten, but about one magnetic run in fifty ended in another state."}, "notes": ["The hull is built from a list of measured and predicted phases of these elements, in the same method. Most of those were relaxed by a learned potential and then loosely by DFT, which in a few left the potential's cell as it was.", "In our tests the cohesive energies of 22 transition metals missed by 0.4 eV per atom on average, and a compound carries its elements' errors in proportion.", "A label such as Ag1 counts that element's sites, in the structure's order.", "The formation energy is relative to fcc Ag, orthorhombic S₈ and O₂ molecules.", "Our list of phases has no other structure of this formula, so none was compared."], "caution": "Some of these results are doubtful; see the notes after them.", "structure": {"cell": {"a": 10.129, "b": 6.877, "c": 7.872, "beta": 121.15}, "sites": [["Ag", "4e", 0.25, 0.25, 0], ["Ag", "4i", 0.0937, 0, 0.2502], ["S", "4i", 0.4276, 0, 0.702], ["O", "4i", 0.1428, 0, 0.9879], ["O", "4i", 0.3382, 0, 0.7987], ["O", "4i", 0.3315, 0, 0.4847], ["O", "8j", 0.0285, 0.3211, 0.7579]], "relaxed_in": "r²SCAN", "before_relaxation": {"source": "a calculated one from the Open Quantum Materials Database", "space_group": "C2/m", "cell": {"a": 9.769, "b": 6.802, "c": 7.534, "beta": 118.11}, "sites": [["Ag", "4e", 0.25, 0.25, 0], ["Ag", "4i", 0.0885, 0, 0.2639], ["S", "4i", 0.4179, 0, 0.688], ["O", "4i", 0.1357, 0, 0.9927], ["O", "4i", 0.3155, 0, 0.7807], ["O", "4i", 0.3286, 0, 0.4661], ["O", "8j", 0.0199, 0.3202, 0.7464]]}}, "values": {"formation_energy_eV_per_atom": -0.777, "energy_above_hull_meV_per_atom": 89, "cohesive_energy_eV_per_atom": 3.64, "band_gap_eV": 0.06, "gap_is_direct": false, "least_direct_gap_eV": 0.07, "density_g_per_cm3": 4.64, "volume_Å3_per_atom": 14.66, "magnetic_order": "none", "dimensions_of_bonding": 3, "is_polar": false, "nearest_neighbours_Å": {"S–O": 1.45, "Ag–O": 2.01}, "neighbours": {"Ag1": "6 O (2 at 2.01, 2 at 2.12 and 2 at 2.78 Å)", "Ag2": "5 O (2 at 2.15, 1 at 2.36 and 2 at 2.52 Å)", "S": "4 O (1 at 1.45, 1 at 1.47 and 2 at 1.51 Å)", "O1": "4 Ag (2 at 2.01, 1 at 2.15 and 1 at 2.36 Å)", "O2": "1 S at 1.45 Å and 2 Ag at 2.78 Å", "O3": "1 S at 1.47 Å and 1 Ag at 2.15 Å (S–O–Ag 141°)", "O4": "1 S at 1.51 Å and 2 Ag at 2.12 and 2.52 Å"}, "shortest_distances_of_other_pairs_Å": {"Ag–Ag": 3.37}, "lowest_mixture_of_other_formulas": [{"formula": "Ag2SO4", "space_group": "Fddd", "share_of_atoms": 0.875, "formation_energy_eV_per_atom": -0.986, "structure_is_from": "the Materials Project"}, {"formula": "O2", "space_group": "C2/m", "share_of_atoms": 0.125, "formation_energy_eV_per_atom": -0.028, "structure_is_from": "the Materials Project"}], "energy_above_that_mixture_meV_per_atom": 89}, "notes_on_the_results": {"notes": ["DFT reaches this structure both by itself and after a learned potential has taken the relaxation's first steps. No distortion of lower symmetry was looked for, except any that an order of spins or orbitals brings, so the crystal may be unstable against one.", "With a gap as narrow as this crystal's, r²SCAN can put the wrong valley lowest, as it does in Ge.", "Through its 6 O, Ag1 shares edges with 4 Ag, and corners with 2 Ag (Ag–O–Ag 108°) and 4 S. Through its 5 O, Ag2 shares edges with 3 Ag, and corners with 2 Ag (Ag–O–Ag 108°) and 3 S. Through its 4 O, S shares corners with 7 Ag.", "No lower state came from starting with parallel or opposed spins. The first, coarse run had moments, which died in the relaxation.", "The band gap is indirect, from a point near k = (0.25, 0.05, −0.17) to a point near k = (0.19, 0, −0.19). At their nearest, the two edges' k-points lie 0.07 Å⁻¹ apart. The least direct gap lies at a point near k = (0.22, 0.02, −0.18). Here k is in the reciprocal axes of the conventional cell.", "In r²SCAN, a gap as narrow as this crystal's is often half the real one, or less."]}, "run_times": {"relaxation_and_ground_state": ["The learned potential PET-MAD, first guess at the structure, which DFT may not use (16 atoms): 23 s on 4 vCPUs (AMD EPYC).", "r²SCAN single point, 4 runs (16 atoms): from 11 s (84 k-points, light settings) to 18 s (45 k-points, spin-polarised) on 4 vCPUs (AMD EPYC), summing to 59 s.", "r²SCAN single point, 15 runs: from 7 s to 19 s (both of those: 16 atoms, 84 k-points, spin-polarised, light settings) on 16 vCPUs (AMD EPYC), summing to 2.9 min.", "r²SCAN relaxation, 4 runs (16 atoms, spin-polarised): from 30 s (75 k-points, 11 steps) to 54 s (180 k-points, 12 steps) on 16 vCPUs (AMD EPYC), summing to 2.7 min.", "r²SCAN single point with band energies, 3 runs (16 atoms, 192 k-points): from 11 s (bands at 37 k-points) to 22 s (bands at 300 k-points) on 16 vCPUs (AMD EPYC), summing to 44 s.", "Together these used 1.8 vCPU-hours."]}}